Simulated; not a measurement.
{"formula": "Cr4InGeC2", "space_group": "P-6m2", "property": "orbital make-up of the electronic states", "method": {"name": "r²SCAN, with Löwdin's projections of the states", "program": "our DFT code", "known_error": "In our tests on 61 crystals, our DFT code and VASP agreed within 0.05 eV on a centre and 1 point on a share nine times in ten, but another choice of orbitals often changes a share by 10 to 60% of itself, and typically moves a centre by 0.1 eV, or by 0.3 for an early metal's d and 0.7 for a metal's p."}, "notes": ["Our DFT code projects the states on free atoms' orbitals, made orthogonal by Löwdin's method, and our own script averages over energy, so counts and shares are approximate.", "A shell's centre is the mean energy of the middle 80% of its filled states, over all its element's atoms, and its marks are the means around their 10% and 90% points. Its count includes its share of the bonds, so a formally empty shell has one too.", "Energies are from the Fermi level, and states are counted down to −17 eV. A shell may have gaps between its marks, so its centre is a mean and needn't be a level. Weight in a distant band can pull a mark far out, and the centre too.", "Densities of states are of both spins, and are converged to about 5%, except beside narrow peaks and in dips. Those at the Fermi level are averaged over about 0.1 eV, so beside a steep edge they take in its tail.", "The rest of the states lies in shells that aren't named, such as most elements' outer s, or in no orbital, as between the atoms. Most metals' empty p shells aren't projected on, so their neighbours' counts and shares take in part of that weight.", "These states are calculated without spin–orbit coupling, which would split In 5p.", "The remaining notes are on the crystal's structure and ground state.", "r²SCAN puts the magnetic metals Cr, Fe and Co too low in energy beside many of their compounds, so one that has been made can seem unstable, most of all where that element is among its competing phases.", "r²SCAN can give a metal moments that are too large, or that the real one lacks, and can choose the wrong order."], "structure": {"cell": {"a": 3.053, "c": 12.648}, "sites": [["Cr", "2g", 0, 0, 0.3422], ["Cr", "2h", "1/3", "2/3", 0.1834], ["In", "1a", 0, 0, 0], ["Ge", "1d", "1/3", "2/3", 0.5], ["C", "2i", "2/3", "1/3", 0.2618]], "relaxed_in": "r²SCAN", "starting_structure": "a calculated one from the Open Quantum Materials Database"}, "values": {"filled_shells": {"Cr 3d": {"electrons_per_atom": 5.0, "centre_eV": -2.66, "lower_mark_eV": -6.2, "upper_mark_eV": -0.7}, "In 5s": {"electrons_per_atom": 1.1, "centre_eV": -5.96, "lower_mark_eV": -9.3, "upper_mark_eV": -2.2}, "In 5p": {"electrons_per_atom": 2.3, "centre_eV": -3.54, "lower_mark_eV": null, "upper_mark_eV": -0.9}, "Ge 4s": {"electrons_per_atom": 1.5, "centre_eV": -8.89, "lower_mark_eV": -11.3, "upper_mark_eV": -4.4}, "Ge 4p": {"electrons_per_atom": 2.8, "centre_eV": -3.56, "lower_mark_eV": null, "upper_mark_eV": -1.0}, "C 2p": {"electrons_per_atom": 3.3, "centre_eV": -4.53, "lower_mark_eV": -6.1, "upper_mark_eV": -2.0}}, "states_at_the_fermi_level_per_eV_per_atom": 0.46, "mean_states_per_eV_per_atom_in_ranges_from_the_fermi_level": {"−1.5 to 0 eV": 0.6, "−0.3 to 0 eV": 0.46, "0 to 0.3 eV": 0.61, "0 to 1.5 eV": 0.53}, "shares_at_the_fermi_level_percent": {"Cr 3d": 72, "Ge 4p": 10, "In 5p": 9, "C 2p": 4, "Ge 4s": 1, "In 5s": 1, "the rest": 3}, "states_at_the_fermi_level_per_eV_per_atom_of_its_element": {"Cr 3d": 0.66, "In 5s": 0.031, "In 5p": 0.32, "Ge 4s": 0.041, "Ge 4p": 0.37, "C 2p": 0.08}}, "ground_state": {"method": "r²SCAN", "program": "our DFT code", "energy_above_hull_meV_per_atom": 2, "magnetic_order": "ferrimagnetic"}, "notes_on_the_results": {"notes": ["Part of In 5p lies far down, among the s bands, which pull its lower mark down to −8.1 eV, so that isn't given as a value.", "Part of Ge 4p lies far down, among the s bands, which pull its lower mark down to −8.1 eV, so that isn't given as a value.", "Within 1.5 eV of the Fermi level the density of states, per eV and atom and averaged over about 0.1 eV, is highest (1.00) at −0.95 eV. Within 1.5 eV of the Fermi level it is lowest (0.27) at +0.95 eV."]}, "run_times": {"this_property": ["Our DFT code, r²SCAN single point with density of states (8 atoms, 507 k-points, 3,750-point k-mesh for the density of states, spin-polarised): 34 s on 16 vCPUs (AMD EPYC)."]}}